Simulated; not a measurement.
{"formula": "SrScF5", "space_group": "Immm", "property": "band gap under pressure", "method": {"name": "r²SCAN, from cells of slightly less and more volume with the shape and atoms relaxed, at 0 K", "program": "dft", "known_error": "In our tests of r²SCAN on nine mostly stiff crystals without moments, the gap's dE/d ln V was on average 1.0 eV from the measured one and its dE/dP 7 meV per GPa, though a soft crystal's error per GPa can be many times that."}, "notes": ["The remaining notes are on the crystal's structure and ground state.", "The gap of a halide in r²SCAN is typically 25 to 35% too narrow, by our tests."], "structure": {"cell": {"a": 4.074, "b": 6.912, "c": 8.677}, "sites": [["Sr", "2a", 0, 0, 0], ["Sc", "2c", 0.5, 0.5, 0], ["F", "2d", 0.5, 0, 0.5], ["F", "4h", 0, 0.294, 0.5], ["F", "4i", 0, 0, 0.2721]], "relaxed_in": "r²SCAN", "starting_structure": "a calculated one from the Alexandria database"}, "values": {"gap_slope_with_pressure_meV_per_GPa": 56.3, "gap_slope_with_log_volume_eV": -3.64, "least_direct_gap_slope_with_log_volume_eV": -3.64, "hydrostatic_bulk_modulus_GPa": 64.7}, "ground_state": {"method": "r²SCAN", "program": "dft", "energy_above_hull_meV_per_atom": 61, "band_gap_eV": 7.26, "magnetic_order": "none"}, "notes_on_the_results": {"notes": ["With 2% less and more volume (steps of 0.02 in ln V), and the shape and atoms relaxed, the pressure changes by +1.35 and −1.24 GPa, which is a bulk modulus of 64.7 GPa. Each 1% of volume changes a by 0.19%, b by 0.54% and c by 0.27%.", "The r²SCAN gap changes by +73 meV when squeezed and by −73 meV when stretched, so dE/d ln V is −3.64 eV and dE/dP is 56.3 meV per GPa.", "The gap stays direct, so the least direct gap has nearly the same slope."]}, "run_times": {"this_property": ["r²SCAN relaxation in a fixed cell, 6 runs (7 atoms, 360 k-points): from 5 s (1 step) to 10 s (3 steps) on 16 vCPUs (AMD EPYC), summing to 48 s.", "r²SCAN single point with band energies, 3 runs (7 atoms, 80 k-points, bands at 55 k-points): 6 to 9 s each on 4 vCPUs (AMD EPYC), summing to 22 s.", "Together these used 14 vCPU-minutes."]}}